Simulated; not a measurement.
{"formula": "BaBiTaO6", "space_group": "P-31c", "property": "orbital make-up of the electronic states", "method": {"name": "r²SCAN, with Löwdin's projections of the states", "program": "our DFT code", "known_error": "In our tests on 61 crystals, our DFT code and VASP agreed within 0.05 eV on a centre and 1 point on a share nine times in ten, but another choice of orbitals often changes a share by 10 to 60% of itself, and typically moves a centre by 0.1 eV, or by 0.3 for an early metal's d and 0.7 for a metal's p."}, "notes": ["Our DFT code projects the states on free atoms' orbitals, made orthogonal by Löwdin's method, and our own script averages over energy, so counts and shares are approximate.", "A shell's centre is the mean energy of the middle 80% of its filled states, over all its element's atoms, and its marks are the means around their 10% and 90% points. Its count includes its share of the bonds, so a formally empty shell has one too.", "What a shell has below the lowest energy that is counted, as in the 2s bands of N, O and F, is left out, so its count can be short.", "Energies are from the valence-band top, and states are counted down to −12 eV, or −17 for Ba 5p and Bi 6s. A shell may have gaps between its marks, so its centre is a mean and needn't be a level. Weight in a distant band can pull a mark far out, and the centre too.", "The shares of the highest filled and the lowest empty state are means over any states that are degenerate with them. Those within 0.3 eV can differ, since a flatter band nearby can outweigh that state.", "The rest of the states lies in shells that aren't named, such as most elements' outer s, or in no orbital, as between the atoms. Most metals' empty p shells aren't projected on, so their neighbours' counts and shares take in part of that weight.", "The empty d shell of Ba is projected on for the shares, and not for the counts.", "The d shell of Ba is wide enough to take in part of the neighbours' states, so its weight in the filled states can be too high.", "These states are calculated without spin–orbit coupling, which would split Ba 5p, Bi 6p and Ta 5d.", "The remaining notes are on the crystal's structure and ground state.", "The gap in r²SCAN is typically 20 to 30% too narrow, by our tests."], "structure": {"cell": {"a": 5.516, "c": 11.36}, "sites": [["Ba", "2b", 0, 0, 0], ["Bi", "2c", "1/3", "2/3", 0.25], ["Ta", "2d", "2/3", "1/3", 0.25], ["O", "12i", 0.0144, 0.3977, 0.6493]], "relaxed_in": "r²SCAN", "starting_structure": "a calculated one from the Alexandria database"}, "values": {"filled_shells": {"Ba 5p": {"electrons_per_atom": 6.0, "centre_eV": -9.78, "lower_mark_eV": -9.9, "upper_mark_eV": -9.1}, "Bi 6s": {"electrons_per_atom": 1.0, "centre_eV": -8.09, "lower_mark_eV": -8.6, "upper_mark_eV": -6.5}, "Bi 6p": {"electrons_per_atom": 1.0, "centre_eV": -3.64, "lower_mark_eV": -4.2, "upper_mark_eV": -1.7}, "Ta 5d": {"electrons_per_atom": 2.3, "centre_eV": -2.96, "lower_mark_eV": -4.3, "upper_mark_eV": -1.4}, "O 2p": {"electrons_per_atom": 5.0, "centre_eV": -1.59, "lower_mark_eV": -4.0, "upper_mark_eV": -0.2}}, "shares_within_0.3_eV_of_the_valence_band_top_percent": {"O 2p": 96, "Ba 5d": 1, "the rest": 3}, "shares_within_0.3_eV_of_the_conduction_band_bottom_percent": {"O 2p": 41, "Bi 6s": 27, "Ta 5d": 18, "Ba 5d": 1, "the rest": 13}, "shares_of_the_highest_filled_state_percent": {"O 2p": 97, "the rest": 2}, "shares_of_the_lowest_empty_state_percent": {"O 2p": 37, "Bi 6s": 25, "Ta 5d": 18, "Ba 5d": 1, "the rest": 18}}, "ground_state": {"method": "r²SCAN", "program": "our DFT code", "energy_above_hull_meV_per_atom": 50, "magnetic_order": "none"}, "notes_on_the_results": {"notes": ["The highest energy at which Ba 5p holds most of the states is −9.70 eV, and the next band begins 1.25 eV above that."]}, "run_times": {"this_property": ["Our DFT code, r²SCAN single point with density of states, 2 runs (18 atoms, 108 k-points, 720-point k-mesh for the density of states): 18 to 19 s each on 16 vCPUs (AMD EPYC).", "Of these, the runs added for the analysis of the shells (methods run: r²SCAN) used 4.8 vCPU-minutes.", "Of these, the runs added for the analysis of the band edges (methods run: r²SCAN) used 5.1 vCPU-minutes.", "A calculation may also rest on runs that weren't added for it."]}}